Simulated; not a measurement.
{"formula": "Y2MnSbO7", "space_group": "Imma", "property": "phonon spectrum", "method": {"name": "harmonic phonons by finite displacements in r²SCAN+U", "program": "Our DFT code for the forces and phonopy 4.13 for the dynamical matrices, with our own scripts for the force constants, their interpolation and the sums", "known_error": "In our tests of r²SCAN, 11 of 136 crystals with a measured structure had an imaginary mode, and in 7 crystals whose lowest mode was at 20i to 73i cm⁻¹, VASP's lay within 9 cm⁻¹ of it. Those tests had phonopy's usual interpolation, and not this one, which hasn't been tested against measurement. It's least sure for the softest sound waves, which it can make too stiff or too soft, above all in layers, chains or molecules."}, "notes": ["The force constants are from frozen waves at 5 distinct wavevectors, on a superlattice that is at least 14 Å across.", "The zone's boundary is listed only where a wave doubles the cell.", "A negative frequency is an imaginary one.", "Wavevectors q are in the reciprocal axes of the conventional cell.", "The values leave out spin–orbit coupling.", "The remaining notes are on the crystal's structure and ground state.", "In our tests on oxides, the gap in r²SCAN with a U missed measured ones by 0.5 eV on average, and was about as often too wide as too narrow.", "r²SCAN+U can choose the wrong magnetic order, or give one to a crystal that really has none."], "caution": "Some of these results are doubtful; see the notes after them.", "values": {"has_imaginary_modes": true, "most_imaginary_frequency_cm-1": -154, "most_imaginary_at": "q = (0, 0, 1)", "highest_frequency_cm-1": 782, "optical_frequencies_at_gamma_cm-1": [36, 82, 89, 100, 105, 112, 129, 136, 150, 172, 175, 184, 186, 192, 197, 204, 205, 228, 233, 233, 245, 257, 274, 283, 289, 291, 303, 305, 317, 325, 331, 331, 344, 349, 349, 373, 394, 398, 415, 425, 427, 429, 434, 437, 454, 470, 477, 491, 495, 523, 534, 544, 549, 574, 581, 625, 646, 667, 696, 704, 734, 737, 769], "frequencies_at_zone_boundary_cm-1": {"q = (0, 0, 1)": [-154, 40, 105, 107, 116, 119, 122, 127, 128, 145, 162, 162, 169, 176, 188, 194, 195, 196, 201, 226, 236, 238, 240, 241, 259, 260, 275, 279, 280, 286, 287, 317, 320, 324, 340, 362, 369, 380, 380, 380, 397, 400, 415, 415, 418, 443, 447, 458, 471, 477, 500, 531, 562, 564, 564, 566, 583, 600, 606, 637, 650, 714, 724, 728, 738, 782], "q = (0, 1/2, 1/2)": [-121, 72, 84, 93, 98, 100, 106, 118, 123, 129, 160, 161, 174, 180, 183, 184, 184, 193, 210, 210, 221, 235, 238, 244, 254, 260, 266, 296, 303, 305, 310, 321, 321, 335, 347, 357, 364, 389, 390, 393, 406, 413, 418, 423, 424, 430, 440, 465, 468, 481, 513, 530, 539, 544, 556, 570, 587, 605, 612, 630, 693, 695, 696, 717, 769, 772], "q = (1/2, 1/2, 0)": [-55, -55, 80, 80, 109, 109, 120, 120, 132, 132, 171, 171, 176, 176, 185, 185, 192, 192, 210, 210, 216, 216, 238, 238, 263, 263, 267, 267, 292, 292, 324, 324, 329, 329, 348, 348, 374, 374, 383, 383, 403, 403, 411, 411, 442, 442, 448, 448, 453, 453, 539, 539, 551, 551, 566, 566, 589, 589, 633, 633, 687, 687, 715, 715, 770, 770], "q = (1/2, 0, 1/2)": [20, 53, 87, 93, 102, 112, 124, 131, 146, 163, 163, 169, 174, 175, 176, 180, 197, 200, 204, 222, 225, 231, 233, 245, 251, 254, 277, 277, 281, 296, 306, 309, 321, 338, 345, 352, 352, 354, 387, 396, 403, 408, 419, 420, 426, 429, 437, 450, 461, 465, 534, 542, 542, 552, 565, 573, 576, 578, 643, 650, 665, 684, 731, 732, 745, 776]}, "dispersion_cm-1": {"(ζ, 0, 0)": {"ζ = 0": [0, 0, 0, 36, 82, 89, 100, 105, 112, 129, 136, 150, 172, 175, 184, 186, 192, 197, 204, 205, 228, 233, 233, 245, 257, 274, 283, 289, 291, 303, 305, 317, 325, 331, 331, 344, 349, 349, 373, 394, 398, 415, 425, 427, 429, 434, 437, 454, 470, 477, 491, 495, 523, 534, 544, 549, 574, 581, 625, 646, 667, 696, 704, 734, 737, 769], "ζ = 1/2*": [-105, 45, 88, 88, 99, 122, 124, 147, 149, 153, 157, 158, 168, 169, 170, 190, 201, 214, 215, 217, 219, 235, 240, 246, 247, 247, 274, 277, 283, 301, 315, 315, 323, 332, 332, 336, 350, 369, 389, 393, 403, 413, 415, 425, 425, 430, 442, 448, 460, 464, 533, 539, 539, 554, 559, 573, 582, 589, 613, 641, 686, 697, 720, 729, 744, 776], "ζ = 1": [-154, 40, 105, 107, 116, 119, 122, 127, 128, 145, 162, 162, 169, 176, 188, 194, 195, 196, 201, 226, 236, 238, 240, 241, 259, 260, 275, 279, 280, 286, 287, 317, 320, 324, 340, 362, 369, 380, 380, 380, 397, 400, 415, 415, 418, 443, 447, 458, 471, 477, 500, 531, 562, 564, 564, 566, 583, 600, 606, 637, 650, 714, 724, 728, 738, 782]}, "(0, ζ, 0)": {"ζ = 0": [0, 0, 0, 36, 82, 89, 100, 105, 112, 129, 136, 150, 172, 175, 184, 186, 192, 197, 204, 205, 228, 233, 233, 245, 257, 274, 283, 289, 291, 303, 305, 317, 325, 331, 331, 344, 349, 349, 373, 394, 398, 415, 425, 427, 429, 434, 437, 454, 470, 477, 491, 495, 523, 534, 544, 549, 574, 581, 625, 646, 667, 696, 704, 734, 737, 769], "ζ = 1/2*": [-123, 25, 86, 88, 93, 101, 108, 126, 132, 141, 154, 157, 163, 182, 185, 186, 192, 192, 201, 220, 228, 231, 238, 240, 246, 263, 264, 297, 300, 302, 305, 320, 323, 340, 341, 357, 375, 389, 394, 395, 404, 412, 424, 424, 424, 431, 442, 461, 468, 469, 501, 520, 550, 552, 557, 557, 579, 598, 632, 649, 666, 682, 702, 725, 769, 771], "ζ = 1": [-154, 40, 105, 107, 116, 119, 122, 127, 128, 145, 162, 162, 169, 176, 188, 194, 195, 196, 201, 226, 236, 238, 240, 241, 259, 260, 275, 279, 280, 286, 287, 317, 320, 324, 340, 362, 369, 380, 380, 380, 397, 400, 415, 415, 418, 443, 447, 458, 471, 477, 500, 531, 562, 564, 564, 566, 583, 600, 606, 637, 650, 714, 724, 728, 738, 782]}, "(0, 0, ζ)": {"ζ = 0": [0, 0, 0, 36, 82, 89, 100, 105, 112, 129, 136, 150, 172, 175, 184, 186, 192, 197, 204, 205, 228, 233, 233, 245, 257, 274, 283, 289, 291, 303, 305, 317, 325, 331, 331, 344, 349, 349, 373, 394, 398, 415, 425, 427, 429, 434, 437, 454, 470, 477, 491, 495, 523, 534, 544, 549, 574, 581, 625, 646, 667, 696, 704, 734, 737, 769], "ζ = 1/2*": [-69, 38, 67, 97, 106, 112, 121, 123, 130, 152, 156, 164, 168, 170, 174, 184, 191, 197, 212, 214, 229, 234, 238, 242, 256, 269, 271, 285, 286, 292, 308, 316, 328, 331, 341, 343, 348, 367, 374, 402, 410, 412, 417, 421, 428, 434, 442, 460, 471, 472, 514, 515, 530, 531, 565, 567, 570, 572, 631, 650, 663, 685, 724, 728, 737, 777], "ζ = 1": [-154, 40, 105, 107, 116, 119, 122, 127, 128, 145, 162, 162, 169, 176, 188, 194, 195, 196, 201, 226, 236, 238, 240, 241, 259, 260, 275, 279, 280, 286, 287, 317, 320, 324, 340, 362, 369, 380, 380, 380, 397, 400, 415, 415, 418, 443, 447, 458, 471, 477, 500, 531, 562, 564, 564, 566, 583, 600, 606, 637, 650, 714, 724, 728, 738, 782]}}, "density_of_states": {"bin_width_cm-1": 40, "percent_of_modes": [1, 2, 6, 6, 10, 8, 7, 7, 7, 5, 9, 6, 1, 6, 5, 2, 3, 3, 3, 2], "percent_imaginary": 1.3}, "mean_frequency_cm-1": null, "zero_point_energy_meV_per_atom": null, "vibrational_entropy_J_per_K_mol_atoms": null, "isochoric_heat_capacity_J_per_K_mol_atoms": null}, "structure": {"cell": {"a": 7.056, "b": 7.406, "c": 10.249}, "sites": [["Y", "4a", 0, 0, 0], ["Y", "4c", 0.25, 0.25, 0.25], ["Mn", "4d", 0.25, 0.25, 0.75], ["Sb", "4b", 0, 0, 0.5], ["O", "4e", 0, 0.25, 0.1228], ["O", "4e", 0, 0.25, 0.4236], ["O", "4e", 0, 0.25, 0.8296], ["O", "16j", 0.207, 0.0325, 0.6255]], "relaxed_in": "r²SCAN+U (U = 1.7 eV on Mn)", "starting_structure": "a calculated one from the Materials Project"}, "ground_state": {"method": "r²SCAN+U", "program": "our DFT code", "energy_above_hull_meV_per_atom": 8, "magnetic_order": "ferromagnetic", "kind_of_order_is_decided_in_this_method": false}, "notes_on_the_results": {"notes": ["For the interpolation, each force constant is shared among its pair's periodic images, with weights that fall as the seventh power of their distance, and the shares are then adjusted to meet Born and Huang's conditions of rotational invariance and zero stress. That leaves the modes at the superlattice's own wavevectors as they were calculated.", "No Born charges could be had, so the LO–TO splitting is left out near Γ, and the top of each band of modes may be too low. So may the highest frequency, and any gap between the bands may be too wide or not be real.", "There are imaginary modes at 3 of the 5 wavevectors that were calculated. The lowest calculated mode is 154i cm⁻¹ at the zone-boundary point q = (0, 0, 1). It has 66% of its kinetic energy on O and 30% on Sb. O moves furthest. So the crystal would distort at 0 K, unless zero-point motion prevents it. Heat can make such a structure stable, which harmonic phonons can't show.", "The sums over the modes don't count as values, since they need every mode to be real. With every imaginary mode, which is 1.3% of all, taken as a real one of the same size, the sums over the zone give a mean frequency of 353 cm⁻¹, a zero-point energy of 65.7 meV per atom, and at 298 K an entropy of 19.6 and a heat capacity of 19.2 J/(K·mol of atoms). The lowest gap in the spectrum runs from 481 to 491 cm⁻¹.", "The forces are those of its calculated ferromagnetic order at 0 K.", "The dispersion's lines are in the reciprocal axes of the conventional cell, and run from Γ up to the wave that doubles the primitive cell. A point with * is interpolated, which is least sure for the lowest branches, and can make a real mode imaginary, or an imaginary one real. Without the LO–TO splitting, its longitudinal modes may be too low at ζ = 0, and any interpolated point is less sure.", "The remaining notes are on the crystal's structure and ground state.", "The magnetic order is undecided, since the lowest states are too close to rank with confidence.", "The gap depends on the order: in r²SCAN+U and on the same k-points, another state, with opposed spins and no net moment, has a gap that is 0.25 eV wider."]}, "run_times": {"this_property": ["Our DFT code, r²SCAN+U single point, 94 runs (spin-polarised): from 25 s (22 atoms, 6×6×6 k-mesh) to 8.1 min (44 atoms, 108 k-points) on 16 vCPUs, summing to 3.2 h.", "Our DFT code, PBEsol+U single point, 4 runs (22 atoms, spin-polarised): from 10 s (3×3×3 k-mesh, light settings) to 16 s (45 k-points) on 4 vCPUs (AMD EPYC), summing to 51 s.", "Our DFT code, PBEsol+U single point, 2 runs (22 atoms, spin-polarised): 11 s (144 k-points) and 14 s (6×6×6 k-mesh) on 16 vCPUs (AMD EPYC).", "Our DFT code, PBEsol+U search for the lowest filling of the orbitals, 2 runs (22 atoms, 2×2×2 k-mesh, spin-polarised, light settings): 7 to 16 s each on 4 vCPUs (AMD EPYC).", "Our DFT code, PBEsol+U relaxation (22 atoms, 72 k-points, spin-polarised, 6 steps): 16 s on 16 vCPUs (Intel Xeon).", "Our DFT code, PBEsol+U single point with band energies, 2 runs (22 atoms, 144 k-points, spin-polarised): 14 s (bands at 11 k-points) and 50 s (bands at 97 k-points) on 16 vCPUs.", "phonopy, phonon spectrum and thermal properties from given force constants (22 atoms): 3 s on 4 vCPUs (AMD EPYC).", "phonopy, phonon spectrum and thermal properties from given force constants (22 atoms): 5 s on 1 vCPU (Intel Xeon).", "phonopy, phonon density of states from given force constants (22 atoms): 2 s on 1 vCPU (Intel Xeon).", "phonopy, phonon dispersion from given force constants (22 atoms): 1 s on 1 vCPU (Intel Xeon).", "Together these used 51 vCPU-hours."]}}